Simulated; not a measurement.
{"formula": "Ca3SnH2", "space_group": "Cmcm", "property": "dielectric response", "method": {"name": "r²SCAN perturbation theory, at 0 K", "program": "dft", "known_error": "In our tests against measurements, in r²SCAN, electronic permittivities of main-group and closed-shell compounds were typically 4% too high (65 crystals), and static ones from 20 to 40 were 16% off (20, mostly measured at room temperature)."}, "notes": ["In our tests on crystals that have gaps under 1.5 eV and no Pb or Bi, the electronic permittivity was up to 40% off.", "The indices and the reflectance, at normal incidence, hold well below the gap and above the vibrations, and the polarisability is by Clausius and Mossotti's relation. A single permittivity is a mean over directions, and the single index and the reflectance follow from the mean electronic permittivity. The principal indices are listed lowest first, and the birefringence is their spread.", "Tensors have x along a and y in the plane of a and b, and a Born tensor is that of the atom at its site's listed position, with a row for each direction of the field. An element's sites are numbered in the structure's order.", "The listed frequencies are harmonic, at Γ and transverse, with each degenerate set given once. Stability away from Γ wasn't calculated.", "The values leave out spin–orbit coupling."], "caution": "Some of these results are doubtful; see the notes after them.", "values": {"static_permittivity": 23.0, "electronic_permittivity": 11.4, "ionic_permittivity": 11.6, "refractive_index": 3.37, "principal_refractive_indices": [3.245, 3.373, 3.498], "birefringence": 0.253, "reflectance_below_the_gap": 0.295, "electronic_polarisability_Å3_per_formula_unit": 24.4, "static_permittivity_tensor": [[27.1, 0, 0], [0, 23.5, 0], [0, 0, 18.4]], "electronic_permittivity_tensor": [[12.2, 0, 0], [0, 10.5, 0], [0, 0, 11.4]], "born_charges_e": [{"site": "Ca1", "mean": 2.6, "tensor": [[2.98, 0, 0], [0, 2.62, 0], [0, 0, 2.21]]}, {"site": "Ca2", "mean": 1.83, "tensor": [[1.75, -0.77, 0], [-0.51, 1.8, 0], [0, 0, 1.93]]}, {"site": "Sn", "mean": -3.57, "tensor": [[-3.66, 0, 0], [0, -3.06, 0], [0, 0, -3.99]]}, {"site": "H", "mean": -1.35, "tensor": [[-1.42, 0, 0], [0, -1.58, 0.09], [0, 0.12, -1.05]]}], "infrared_active_frequencies_cm-1": [93, 95, 119, 127, 134, 169, 233, 244, 878, 962, 964, 965, 1124], "permittivity_that_each_adds": [3.58, 4.08, 0.31, 1.81, 0.0, 0.18, 0.06, 0.03, 0.17, 0.18, 0.67, 0.56, 0.01], "other_optical_frequencies_cm-1": [51, 76, 84, 97, 134, 142, 154, 168, 168, 183, 188, 231, 256, 883, 928, 938, 947, 1024, 1070, 1103], "highest_polar_longitudinal_frequency_cm-1": 1129}, "structure": {"cell": {"a": 8.852, "b": 11.364, "c": 5.233}, "sites": [["Ca", "4c", 0, 0.1094, 0.25], ["Ca", "8g", 0.2027, 0.3891, 0.25], ["Sn", "4c", 0, 0.6932, 0.25], ["H", "8e", 0.1516, 0, 0]], "relaxed_in": "r²SCAN", "starting_structure": "a measured one from the Crystallography Open Database"}, "ground_state": {"method": "r²SCAN", "program": "dft", "energy_above_hull_meV_per_atom": 0, "magnetic_order": "none"}, "notes_on_the_results": {"notes": ["The k-mesh may be coarse for the vibrations. It wasn't refined further, since a small error in their forces would change the static permittivity by under 4%.", "The least direct gap is only 0.39 eV in r²SCAN, whose gaps are usually too narrow, so the electronic permittivity and the figures that grow with it may be too large. In our tests r²SCAN's ε∞ was 7% above measurement in GaAs, but 29% in Cu₂O, whose band edge has d states.", "Of the 11.6 that the ions add to the mean permittivity, 4.08 comes from the vibration at 95 cm⁻¹ (kinetic energy 50% Ca and 49% Sn), 3.58 from that at 93 cm⁻¹ (54% Ca and 46% Sn) and 1.81 from that at 127 cm⁻¹ (55% Ca and 44% Sn). The polar vibrations' mean frequency, weighted by what each adds and taken over inverse squares, is 107 cm⁻¹.", "The lowest optical vibration's kinetic energy is 80% Ca and 20% Sn, and the highest one's 100% H.", "The structure's symmetry forbids piezoelectricity.", "The remaining notes are on the crystal's structure and ground state.", "In r²SCAN, a gap as narrow as this crystal's is often half the real one, or less."]}, "run_times": {"this_property": ["r²SCAN DFPT Γ-point phonons, permittivity and Born charges with their ground state (12 atoms, 175 k-points, further k-points of its own for the field's response): 7 s on one H100 GPU."]}}